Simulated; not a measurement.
{"formula": "C16H6N4O4", "space_group": "P2_1", "property": "Bader charges", "method": {"name": "r²SCAN+rVV10, with Bader's analysis of the density", "program": "our DFT code", "known_error": "In our tests on over 100 crystals, our DFT code's and VASP's mean charges of an element differed by 0.01 e in the median, and by about 0.3 e at most, in perchlorates, where our DFT code's match a calculation with all the electrons."}, "notes": ["Sites are numbered by element in the order of the structure's list, and are given only where an element's atoms differ by 0.05 e or more.", "A Bader charge is not an oxidation state: in a salt it's usually smaller, and in an alloy it also counts how the atoms share the space.", "Our own script averages the atoms' charges, and gives any maximum of the density on a bond between two like atoms of a non-metal or metalloid to those atoms."], "caution": "The crystal's structure or ground state is in some doubt; see the notes after the results.", "values": {"mean_charges_e": {"C": 0.17, "H": 0.15, "O": -0.47, "N": -0.41}, "charges_of_unlike_sites_e": {"C1": 0.03, "C2": 0.02, "C3": 0.02, "C4": 0.01, "C5": 0.02, "C6": 0.01, "C7": 0.09, "C8": 0.21, "C9": 0.22, "C10": 0.01, "C11": 0.09, "C12": 0.03, "C13": 0.94, "C14": 0.02, "C15": 0.01, "C16": 0.94, "H1": 0.15, "H2": 0.18, "H3": 0.14, "H4": 0.16, "H5": 0.16, "H6": 0.11, "N1": 0.39, "N2": 0.39, "N3": -1.21, "N4": -1.22}, "mean_basin_volumes_Å3": {"C": 9.6, "H": 5.3, "O": 16.2, "N": 14.3}}, "structure": {"cell": {"a": 3.67, "b": 8.433, "c": 20.164, "beta": 91.74}, "sites": [["C", "2a", 0.0025, 0, 0.1672], ["C", "2a", 0.017, 0.8674, 0.2103], ["C", "2a", 0.033, 0.9763, 0.5976], ["C", "2a", 0.0578, 0.5973, 0.2957], ["C", "2a", 0.0836, 0.2449, 0.6806], ["C", "2a", 0.0778, 0.4645, 0.3386], ["C", "2a", 0.1001, 0.3769, 0.7237], ["C", "2a", 0.1273, 0.9821, 0.1044], ["C", "2a", 0.1711, 0.1221, 0.5754], ["C", "2a", 0.156, 0.7192, 0.1865], ["C", "2a", 0.1741, 0.5882, 0.2298], ["C", "2a", 0.2024, 0.2541, 0.6145], ["C", "2a", 0.2457, 0.521, 0.6997], ["C", "2a", 0.2638, 0.838, 0.0798], ["C", "2a", 0.2745, 0.7086, 0.1204], ["C", "2a", 0.3243, 0.4433, 0.2076], ["H", "2a", 0.0224, 0.8757, 0.5646], ["H", "2a", 0.1037, 0.6133, 0.8169], ["H", "2a", 0.1842, 0.353, 0.3209], ["H", "2a", 0.3096, 0.3635, 0.5948], ["H", "2a", 0.3543, 0.8314, 0.0295], ["H", "2a", 0.3745, 0.5963, 0.102], ["O", "2a", 0.0422, 0.738, 0.9239], ["O", "2a", 0.1588, 0.0337, 0.4673], ["O", "2a", 0.2942, 0.1071, 0.0086], ["O", "2a", 0.4837, 0.2419, 0.4914], ["N", "2a", 0.1248, 0.1198, 0.0599], ["N", "2a", 0.2803, 0.1331, 0.5062], ["N", "2a", 0.3755, 0.6352, 0.679], ["N", "2a", 0.4556, 0.3257, 0.1911]], "relaxed_in": "r²SCAN+rVV10", "starting_structure": "a measured one from the Crystallography Open Database"}, "ground_state": {"method": "r²SCAN+rVV10", "program": "our DFT code", "energy_above_hull_meV_per_atom": 483, "magnetic_order": "none"}, "notes_on_the_results": {"notes": ["The remaining notes are on the crystal's structure and ground state.", "In our tests on crystals of molecules, so narrow a gap in r²SCAN+rVV10 was typically 25 to 40% narrower than HSE06's, which may itself be too narrow."]}, "run_times": {"this_property": ["Our DFT code, r²SCAN+rVV10 single point with Bader charges (60 atoms, 60 k-points): 45 s on 16 vCPUs (Intel Xeon)."]}}